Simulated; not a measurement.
{"formula": "PbO", "space_group": "P6_3mc", "property": "electric field gradients and quadrupole couplings", "method": {"name": "r²SCAN+rVV10", "program": "dft", "known_error": "In our tests on 74 crystals, 83 quadrupole couplings of various elements lay typically 10% from the measured ones, and within 25% four times in five, though small ones can be far off."}, "notes": ["The gradients are for atoms at rest. Vzz is the tensor's principal value of largest size. A coupling is the size of eQVzz/h, for the isotope's tabulated quadrupole moment Q (Stone, IAEA, INDC(NDS)-0833, 2021). A site's number counts its element's sites in the structure's order.", "Spin–orbit coupling is left out, which can move the gradients at and beside Pb. In our tests it moved some heavy elements' by next to nothing, and Bi's in Bi₂Se₃ by over half.", "We haven't compared a gradient at Pb1 and Pb2 with measurement, so the known error doesn't cover it.", "The remaining notes are on the crystal's structure and ground state.", "The gap in r²SCAN+rVV10 is typically 20 to 30% too narrow, by our tests."], "caution": "The crystal's structure or ground state is in some doubt; see the notes after the results.", "values": {"sites": {"Pb1": {"Vzz_1e21_V_per_m2": -37.2, "asymmetry": 0.0}, "Pb2": {"Vzz_1e21_V_per_m2": -40.0, "asymmetry": 0.0}, "O1": {"Vzz_1e21_V_per_m2": -0.28, "asymmetry": 0.0, "Vzz_axis": "along c (towards a neighbouring Pb)", "isotope": "17O", "quadrupole_coupling_size_MHz": 0.174, "highest_NQR_line_MHz": 0.052}, "O2": {"Vzz_1e21_V_per_m2": 0.33, "asymmetry": 0.0, "Vzz_axis": "along c (towards a neighbouring Pb)", "isotope": "17O", "quadrupole_coupling_size_MHz": 0.205, "highest_NQR_line_MHz": 0.062}}}, "structure": {"cell": {"a": 3.982, "c": 12.191}, "sites": [["Pb", "2a", 0, 0, 0], ["Pb", "2b", "1/3", "2/3", 0.2338], ["O", "2a", 0, 0, 0.1843], ["O", "2b", "1/3", "2/3", 0.05]], "relaxed_in": "r²SCAN+rVV10", "starting_structure": "a calculated one from the Alexandria database"}, "ground_state": {"method": "r²SCAN+rVV10", "program": "dft", "energy_above_hull_meV_per_atom": 87, "magnetic_order": "none"}, "notes_on_the_results": {"notes": ["By Löwdin's projections, O1's p orbital along the axis of Vzz holds 1.65 electrons, and the two across it 1.65 each on average; O2's p orbital along the axis of Vzz holds 1.64 electrons, and the two across it 1.66 each on average. These counts move charge from anions to cations, so they compare only between sites with like neighbours, and to about 0.03 electron. In our tests an imbalance of under 0.2 electron followed the gradient poorly.", "The remaining notes are on the crystal's structure and ground state.", "The crystal lies 87 meV per atom above another structure of this formula, a measured one (COD 9012701) in space group P4/nmm."]}, "run_times": {"this_property": ["r²SCAN+rVV10 single point with electric field gradients (8 atoms, 300 k-points): 12 s on 4 vCPUs (AMD EPYC).", "r²SCAN+rVV10 single point (8 atoms, 300 k-points): 16 s on 4 vCPUs (AMD EPYC).", "Together these used 1.9 vCPU-minutes."]}}